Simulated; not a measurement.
{"material": "amorphous Ti₇₈Ba₂₂ oxide", "family": "optical oxide films and glasses", "design": {"base": "Ti", "second": "Ba", "second_percent": 22, "third": null, "third_percent": 0, "fourth": null, "fourth_percent": 0}, "nominal_atomic_percent": {"Ba": 7.91, "O": 64.03, "Ti": 28.06}, "method": "One cell of this glass, which learned potentials quenched from the melt and DFT then relaxed. One cell's values scatter about the glass's. Springs kept the hot anions from pairing. So fast a quench leaves more disorder than a real glass has, and the composition may really crystallise or unmix. VASP then calculated the cells in r²SCAN+rVV10 at one k-point, without spin. A cell counts as relaxed if no force is over 0.15 eV/Å. A learned potential proposes how the ions follow a strain or a field, and directions in which it slides are pinned. That can leave one cell's modulus a fifth too high. The moduli are Voigt's averages, an upper bound. Neighbours are counted within 1.32 times the cation's usual distance to its three nearest anions, and their means are over the cations. The mean bond length averages each kind of bond's median. The formation energy is from the elements' crystals and molecules, whose runs had their own cutoff and k-meshes, with no correction. The electrons' responses are plain r²SCAN's. The spectrum is of independent electrons on a finer mesh, with the empty bands raised by HSE06's shift. Tauc's line is fitted where α is 30,000 to 200,000 per cm, and no gap is given where it ends well below the cells' lowest transitions. The index is at 633 nm, from ε∞ in a finite field, with that spectrum's dispersion.", "check_against_measurements": {"summary": "Against measurements on dense films and bulk glasses of oxides and oxynitrides, this method's mean error, and its root-mean-square error in a change, were: density 1% low and 5% (45 cases); Young's modulus 18% low and 21% (29 cases); index 1% high and 3% (34 cases); dielectric constant κ 3% low and 37% (76 cases); Tauc gap 13% low and 23% (31 cases, and 1 with no value). Over amorphous materials of all sorts, they were 1% high and 2% for 50 bond lengths, and 1% high and 13% for 53 coordination numbers. No formation energy or thermal conductivity was compared.", "properties": {"density": {"bar": "met", "least_change_taken_as_resolved": "12%"}, "Young's modulus": {"bar": "missed, with an error in a change of 21% (23% among films), against a bar of 11% and 64% for predicting no change", "least_change_taken_as_resolved": "26%"}, "refractive index": {"bar": "missed, with an error in a change of 4.1% among films, against a bar of 3.5% and 19% for predicting no change", "least_change_taken_as_resolved": "7%"}, "dielectric constant κ": {"bar": "missed, with an error in a change of 37% (45% among films), against a bar of 15% and 90% for predicting no change", "least_change_taken_as_resolved": "57%"}, "Tauc gap": {"bar": "missed, with an error in a change of 23%, against a bar of 9% and 39% for predicting no change", "least_change_taken_as_resolved": "26%"}, "mean bond length": {"bar": "missed, with an error in a change of 2.7% among films, against a bar of 2% and 22% for predicting no change", "least_change_taken_as_resolved": "4%"}, "mean coordination number": {"bar": "missed, with an error in a change of 13% (15% among films), against a bar of 10% and 69% for predicting no change", "least_change_taken_as_resolved": "17%"}}}, "atoms_in_the_cell": {"Ba": 8, "O": 64, "Ti": 28}, "density_g_per_cm3": 4.452, "youngs_modulus_gpa": 92.071, "mean_coordination": 6.25, "mean_bond_length_angstrom": 2.222, "formation_energy_ev_per_atom": -3.356, "bulk_modulus_gpa": 75.365, "shear_modulus_gpa": 35.511, "failures": [], "structure_from_the_learned_potential": {"cubic_cell_side_angstrom": 10.941, "positions_angstrom": {"Ba": [[4.079, 5.953, 9.631], [1.624, 5.299, 2.054], [7.971, 1.978, 6.054], [9.845, 0.327, 9.936], [0.529, 8.063, 7.921], [5.364, 10.604, 4.889], [3.814, 2.856, 3.808], [8.619, 6.45, 2.934]], "O": [[10.422, 5.635, 7.494], [10.618, 2.369, 1.149], [2.197, 4.569, 4.878], [6.732, 0.425, 2.342], [7.802, 4.86, 5.322], [3.082, 4.66, 7.432], [7.662, 9.527, 9.686], [2.656, 2.255, 8.391], [4.225, 10.631, 8.528], [5.526, 0.582, 0.006], [10.142, 5.153, 1.017], [10.134, 3.525, 6.318], [8.809, 9.262, 7.006], [1.719, 6.98, 5.996], [8.163, 3.66, 8.017], [7.382, 4.293, 2.355], [3.334, 9.312, 6.014], [0.665, 9.34, 0.608], [3.117, 7.194, 0.915], [4.096, 0.395, 2.552], [1.222, 0.29, 2.56], [9.653, 8.9, 3.249], [10.577, 2.951, 9.574], [7.493, 6.522, 7.277], [7.899, 10.126, 4.59], [4.81, 4.877, 5.361], [0.71, 2.894, 3.441], [8.796, 2.181, 3.258], [1.988, 0.881, 10.437], [6.783, 1.158, 8.942], [4.74, 2.08, 6.495], [4.578, 2.958, 9.681], [1.367, 8.446, 3.208], [4.51, 5.18, 2.397], [4.879, 8.824, 2.777], [5.971, 9.109, 7.772], [0.779, 7.054, 10.429], [6.251, 6.674, 1.355], [9.336, 7.612, 9.055], [9.678, 0.001, 1.836], [7.205, 9.09, 1.778], [1.407, 1.978, 5.855], [0.416, 9.416, 5.6], [9.1, 5.059, 9.706], [5.649, 2.814, 1.328], [10.336, 0.572, 4.575], [2.985, 8.337, 9.124], [2.891, 2.411, 1.265], [2.194, 4.397, 10.515], [1.293, 10.639, 7.83], [5.79, 4.588, 7.797], [6.205, 6.917, 4.383], [8.879, 7.582, 0.629], [3.313, 9.898, 0.692], [6.8, 6.915, 9.61], [9.997, 0.952, 7.305], [10.568, 5.167, 4.451], [4.416, 7.009, 7.026], [8.069, 2.435, 0.157], [6.23, 2.266, 4.134], [5.499, 9.042, 10.82], [3.434, 7.052, 4.214], [6.446, 4.469, 10.423], [9.384, 7.347, 5.367]], "Ti": [[7.065, 2.327, 2.625], [4.149, 8.714, 7.61], [9.489, 9.146, 5.235], [10.469, 1.55, 2.917], [7.239, 5.152, 8.824], [9.98, 6.569, 10.567], [6.288, 2.281, 10.467], [2.766, 2.799, 10.383], [4.892, 7.005, 3.091], [7.038, 7.968, 0.184], [6.018, 10.489, 9.384], [9.665, 3.508, 0.204], [8.21, 10.224, 2.745], [4.301, 3.213, 7.693], [2.296, 8.395, 0.018], [3.239, 5.705, 5.956], [5.271, 10.115, 1.485], [2.096, 8.324, 4.908], [6.342, 5.766, 5.894], [9.934, 3.96, 8.193], [6.002, 4.721, 1.361], [2.587, 0.487, 8.731], [0.35, 0.516, 6.239], [0.249, 9.613, 2.313], [7.874, 8.234, 8.196], [9.54, 5.533, 5.852], [2.645, 0.555, 1.418], [0.699, 3.551, 5.11]]}}, "structure_relaxed_by_dft": {"cubic_cell_side_angstrom": 10.89, "positions_angstrom": {"Ba": [[4.111, 5.865, 9.577], [1.678, 5.515, 2.121], [7.796, 1.861, 6.174], [9.848, 0.318, 9.96], [0.535, 7.944, 7.838], [5.218, 10.591, 4.847], [3.79, 2.82, 3.65], [8.59, 6.506, 3.023]], "O": [[10.453, 5.349, 7.481], [10.451, 2.229, 1.01], [2.203, 4.499, 4.759], [6.479, 0.439, 2.483], [7.769, 4.931, 5.297], [3.094, 4.608, 7.358], [7.665, 9.484, 9.648], [2.56, 2.214, 8.3], [4.197, 10.536, 8.489], [5.622, 0.569, 0.014], [10.212, 5.158, 1.048], [9.943, 3.469, 5.98], [8.867, 9.418, 7.131], [1.769, 6.89, 5.973], [8.247, 3.635, 8.041], [7.573, 4.188, 2.237], [3.348, 9.199, 5.989], [0.918, 9.519, 0.67], [3.237, 7.214, 0.876], [3.875, 0.313, 2.545], [1.072, 0.256, 2.757], [9.567, 8.954, 3.36], [10.7, 3.208, 9.656], [7.494, 6.467, 7.301], [7.708, 9.983, 4.61], [4.827, 4.799, 5.28], [0.482, 2.949, 3.272], [8.673, 1.579, 3.224], [1.878, 0.815, 10.319], [6.676, 1.164, 8.799], [4.668, 2.002, 6.428], [4.469, 2.865, 9.629], [1.3, 8.225, 3.116], [4.575, 5.146, 2.333], [4.867, 8.781, 2.725], [6.006, 9.056, 7.716], [0.808, 7.166, 10.461], [6.367, 6.654, 1.395], [9.32, 7.526, 9.012], [9.643, 10.727, 1.716], [7.184, 9.217, 1.703], [1.326, 1.958, 5.648], [0.561, 9.29, 5.496], [8.868, 5.107, 9.899], [5.656, 2.801, 1.35], [9.912, 0.321, 5.199], [3.009, 8.22, 9.002], [2.74, 2.245, 1.218], [2.252, 4.414, 10.575], [1.168, 10.564, 7.824], [5.814, 4.462, 7.762], [6.185, 6.918, 4.367], [8.963, 7.666, 0.695], [3.407, 9.912, 0.537], [6.783, 6.903, 9.591], [10.161, 1.598, 7.623], [10.584, 5.314, 4.44], [4.548, 6.903, 6.908], [8.028, 2.446, 10.889], [6.249, 2.449, 4.165], [5.492, 8.974, 10.729], [3.428, 6.955, 4.136], [6.323, 4.446, 10.37], [9.396, 7.392, 5.573]], "Ti": [[7.026, 2.328, 2.647], [4.189, 8.592, 7.528], [9.424, 9.289, 5.296], [10.415, 1.51, 2.587], [7.254, 5.164, 8.764], [9.949, 6.597, 10.574], [6.254, 2.277, 10.366], [2.641, 2.774, 10.321], [4.895, 6.97, 3.046], [7.045, 8.001, 0.192], [5.982, 10.421, 9.317], [9.553, 3.684, 0.118], [8.114, 10.343, 2.805], [4.269, 3.157, 7.638], [2.367, 8.37, 10.846], [3.231, 5.621, 5.835], [5.218, 10.092, 1.463], [2.02, 8.278, 4.878], [6.257, 5.769, 5.868], [10.027, 3.568, 7.958], [6.098, 4.715, 1.332], [2.551, 0.453, 8.666], [0.313, 0.698, 6.401], [0.221, 9.501, 2.344], [7.879, 8.238, 8.156], [9.491, 5.559, 5.887], [2.462, 0.401, 1.378], [0.574, 3.619, 4.909]]}}, "run_times": ["melt and quench on the learned potential PET-MAD-S 1.6 (with VASP's single points, to correct its pressure), 6 runs (100 atoms): 7,507 to 10,446 s each on 4 vCPUs (AMD EPYC).", "r²SCAN+rVV10 relaxation in VASP, 6 runs (100 atoms): 518 to 2,250 s each on 16 vCPUs (AMD EPYC).", "r²SCAN response to a field in VASP, 4 runs (100 atoms): 1,205 to 2,355 s each on 16 vCPUs (AMD EPYC, Intel Xeon).", "r²SCAN+rVV10 force constants in VASP, 4 runs (100 atoms): 703 to 1,809 s each on 16 vCPUs (AMD EPYC, Intel Xeon).", "r²SCAN+rVV10 elastic constants in VASP, 6 runs (100 atoms): 1,499 to 3,909 s each on 16 vCPUs (AMD EPYC).", "HSE06 levels in VASP, 4 runs (100 atoms): 213 to 497 s each on 16 vCPUs (AMD EPYC, Intel Xeon).", "r²SCAN optical spectrum in VASP, 4 runs (100 atoms): 784 to 1,195 s each on 16 vCPUs (AMD EPYC)."]}